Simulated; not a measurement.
{"formula": "WMo3S8", "space_group": "P-6m2", "property": "Seebeck coefficient against doping and temperature", "of": {"carriers": "electrons"}, "method": {"name": "Boltzmann equation at a constant relaxation time, on r²SCAN's bands with spin–orbit coupling and without rVV10", "program": "The DFT code and BoltzTraP2 26.3.1", "known_error": "In our tests on 18 doped crystals with gaps under 1 eV in r²SCAN, it missed 76 measured coefficients by 24 μV/K in the median, and nine in ten by under 100."}, "notes": ["BoltzTraP2 interpolated the bands from 67 k-points that symmetry leaves distinct, and misses further points near the edges by about 1 meV.", "Each mass is that of one parabolic band with as many electrons and the same conductivity or Seebeck coefficient. Those are of the electrons alone, and count the undoped crystal's own among them.", "The values without an axis are for grains of all orientations side by side.", "While one sign of carrier conducts, the coefficient depends on how the relaxation time changes with energy, and not on its length. The second set of values has scattering in proportion to the density of states, which in doped crystals missed measurements by more, nearly always falling short, and sometimes had the wrong sign.", "Doping only moves the Fermi level in the static crystal's bands, which is crude at 10²¹ per cm³. Phonon drag and polarons are left out, and whether the crystal can be so doped or so heated isn't calculated."], "caution": "Some of these results are doubtful; see the notes after them.", "values": {"net_doping_per_cm3": [1e+18, 1e+19, 1e+20, 1e+21], "seebeck_coefficient_microvolt_per_K": {"300 K": [-642, -444, -248, -78], "600 K": [-718, -520, -323, -138], "900 K": [-567, -562, -367, -176]}, "seebeck_coefficient_with_scattering_by_density_of_states_microvolt_per_K": {"300 K": [-598, -401, -213, -58], "600 K": [-680, -483, -287, -102], "900 K": [90, -500, -326, -134]}, "seebeck_coefficient_by_axis_microvolt_per_K": {"a": {"300 K": [-647, -449, -253, -80], "600 K": [-720, -522, -324, -136], "900 K": [-564, -560, -365, -172]}, "c": {"300 K": [-610, -411, -214, -55], "600 K": [-703, -505, -310, -154], "900 K": [-592, -574, -381, -204]}}, "conductivity_over_relaxation_time_1e18_per_ohm_m_s": {"300 K": [0.037, 0.37, 3.7, 31], "600 K": [0.032, 0.32, 3.2, 29], "900 K": [0.037, 0.29, 2.8, 26]}, "conductivity_over_relaxation_time_by_axis_1e18_per_ohm_m_s": {"a": {"300 K": [0.049, 0.49, 4.8, 43], "600 K": [0.044, 0.43, 4.3, 40], "900 K": [0.05, 0.38, 3.8, 35]}, "c": {"300 K": [0.015, 0.15, 1.4, 7.4], "600 K": [0.01, 0.1, 1.0, 8.1], "900 K": [0.012, 0.09, 0.89, 8.3]}}, "undoped_seebeck_coefficient_microvolt_per_K": {"600 K": -141, "900 K": -72}, "undoped_seebeck_coefficient_with_scattering_by_density_of_states_microvolt_per_K": {"600 K": 697, "900 K": 487}, "undoped_seebeck_coefficient_by_axis_microvolt_per_K": {"a": {"600 K": -127, "900 K": -68}, "c": {"600 K": -272, "900 K": -104}}, "undoped_conductivity_over_relaxation_time_1e18_per_ohm_m_s": {"600 K": 0.00058, "900 K": 0.024}, "undoped_conductivity_over_relaxation_time_by_axis_1e18_per_ohm_m_s": {"a": {"600 K": 0.00078, "900 K": 0.033}, "c": {"600 K": 0.00016, "900 K": 0.0073}}, "undoped_carriers_of_each_sign_per_cm3": {"600 K": 9300000000000000.0, "900 K": 4.2e+17}, "fermi_level_above_the_conduction_band_bottom_eV": {"300 K": [-0.13, -0.07, 0.0, 0.1], "600 K": [-0.31, -0.19, -0.07, 0.08], "900 K": [-0.51, -0.34, -0.16, 0.05]}, "conductivity_mass_in_electron_masses": {"300 K": [0.75, 0.75, 0.77, 0.9], "600 K": [0.87, 0.87, 0.88, 0.97], "900 K": [0.99, 0.99, 1.0, 1.1]}, "seebeck_mass_in_electron_masses": {"300 K": [3.2, 3.2, 3.1, 2.7], "600 K": [2.9, 2.8, 2.8, 2.7], "900 K": [2.7, 2.7, 2.7, 2.6]}, "highest_power_factor_over_relaxation_time_1e10_W_per_m_K2_s": {"300 K": 27, "600 K": 56, "900 K": 80}, "doping_at_that_power_factor_per_cm3": {"300 K": 3e+20, "600 K": 7e+20, "900 K": 1e+21}, "seebeck_coefficient_at_that_power_factor_microvolt_per_K": {"300 K": -167, "600 K": -163, "900 K": -176}, "gap_of_these_bands_eV": 1.0}, "structure": {"cell": {"a": 3.172, "c": 24.897}, "sites": [["W", "1a", 0, 0, 0], ["Mo", "1b", 0, 0, 0.5], ["Mo", "2h", "1/3", "2/3", 0.2503], ["S", "2g", 0, 0, 0.1878], ["S", "2g", 0, 0, 0.3128], ["S", "2h", "1/3", "2/3", 0.0627], ["S", "2h", "1/3", "2/3", 0.4375]], "relaxed_in": "r²SCAN+rVV10", "starting_structure": "a calculated one from the Alexandria database"}, "ground_state": {"method": "r²SCAN+rVV10", "program": "dft", "energy_above_hull_meV_per_atom": 0, "magnetic_order": "none"}, "notes_on_the_results": {"notes": ["The undoped crystal's own electrons and holes change the coefficient by 10 μV/K or more up to 10¹⁸ per cm³ at 900 K, and the second set's often at heavier doping and lower temperature too. Those values hang on the gap, and on giving electrons and holes the same relaxation time. r²SCAN usually makes a gap too narrow.", "The bands have a gap of 1.00 eV, against a gap of 1.02 eV without spin–orbit coupling.", "Within 0.3 eV of their bottom, the conduction bands have minima at a point near k = (0.18, 0.17, 0) (6 valleys), at K (2 valleys, 0.01 eV higher), at H (2 valleys, shared by 2 bands, 0.01 eV higher) and at a point near k = (0.17, 0.17, 0.5) (6 valleys, 0.15 eV higher). Here k is in the reciprocal axes of the conventional cell. Valleys with a barrier of under 15 meV between them count as one.", "The undoped values hang on the gap, and the coefficient above all on the assumption that electrons and holes have the same relaxation time. At 600 and 900 K the two sets disagree even in its sign, so the bands alone don't settle it. At 600 K they hold only for a perfect crystal, since a real one's defects can outnumber so few carriers. At 600 K the coefficient can be tens of μV/K off, since the sums count no state over 18 kT from the Fermi level. At 300 K the gap is too wide for the sums to give them.", "The highest power factor is sought among the dopings of 10¹⁷ to 10²¹ per cm³ that give the coefficient the carriers' own sign, and leave the Fermi level within 0.5 eV of the gap. At 900 K it is still rising at one of those limits.", "The remaining notes are on the crystal's structure and ground state.", "The crystal's relaxation began in space group P3m1 with 12 atoms in the primitive cell, and ended within 0.03 Å of the higher symmetry of space group P-6m2.", "At its size, the gap in r²SCAN+rVV10 is typically 20 to 40% too narrow, by our tests, and can be under half the real one."]}, "run_times": {"this_property": ["r²SCAN single point, 2 runs (12 atoms): 7 s (49 k-points) and 17 s (288 k-points) on 4 vCPUs (AMD EPYC).", "r²SCAN single point with band energies, 3 runs (12 atoms, 49 k-points): from 9 s (bands at 8 k-points) to 18 s (bands at 53 k-points) on 4 vCPUs (AMD EPYC), summing to 37 s.", "r²SCAN+SOC single point with band energies, 2 runs (12 atoms, 49 k-points): 16 s (bands at 38 k-points) and 23 s (bands at 65 k-points) on 16 vCPUs (AMD EPYC).", "BoltzTraP2, band interpolation and Boltzmann transport (12 atoms, 26 bands, 67 irreducible k-points): 5 s on 4 vCPUs (AMD EPYC).", "BoltzTraP2, band interpolation and search for valleys (12 atoms, 26 bands, 67 irreducible k-points): 2 s on 4 vCPUs (AMD EPYC).", "Together these used 15 vCPU-minutes."]}}